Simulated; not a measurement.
{"formula": "Sr5CaAl2O8F2", "space_group": "Fmm2", "property": "point defect", "of": {"defect": "Cr on Al's site"}, "method": {"name": "DD-RSH-CAM supercell at one k-point, with the atoms held where r²SCAN left them after a search in PBEsol, and corrected for its size", "program": "VASP 6.6.1, with our DFT code for the band gap and the permittivities, and pydefect 0.10.1 for the correction", "known_error": "Only four levels of V to Ni in semiconductors were checked, which were 0.5 eV from measured ones on average and up to 1.2."}, "notes": ["Charges from +3 to −3 were calculated, in a supercell of 72 atoms whose images lie 9.5 Å apart. There, at one mean-value k-point, away from Γ, VASP relaxed 40 defect structures with PBEsol, and then, with r²SCAN, the best at each charge that the defect held. A relaxation stops, often at its first step in the second functional, once it is predicted to gain under 4 meV more in the first or 8 meV in the second, and that gain is counted. One that runs out of steps may have up to 50 meV left. The size correction (after Kumagai and Oba) uses a static permittivity of 16.1 to 17.1 by axis.", "Only the nearest neighbours are listed, so longer bonds may be left out.", "The remaining notes are on the crystal's structure and ground state.", "The gap in r²SCAN is typically 20 to 30% too narrow, by our tests."], "caution": "Some of these results are doubtful; see the notes after them.", "structure": {"cell": {"a": 9.514, "b": 11.077, "c": 9.41}, "sites": [["Sr", "4a", 0, 0, 0], ["Sr", "8b", 0.25, 0.25, 0.0903], ["Sr", "8d", 0.1678, 0, 0.3359], ["Ca", "4a", 0, 0, 0.6623], ["Al", "8c", 0, 0.2497, 0.3366], ["O", "8c", 0, 0.1471, 0.4831], ["O", "8c", 0, 0.1466, 0.1934], ["O", "16e", 0.1418, 0.1473, 0.8327], ["F", "8d", 0.2441, 0, 0.5872]], "relaxed_in": "r²SCAN", "starting_structure": "a calculated one from the Materials Project"}, "values": {"host_band_gap_eV": 7.8, "stable_charges": [3, 2, 1, 0, -1, -2, -3], "transition_levels": [{"charges": "+3/+2", "above_valence_band_eV": 0.21, "below_conduction_band_eV": 7.6}, {"charges": "+2/+1", "above_valence_band_eV": 1.36, "below_conduction_band_eV": 6.45}, {"charges": "+1/0", "above_valence_band_eV": 3.53, "below_conduction_band_eV": 4.28}, {"charges": "0/-1", "above_valence_band_eV": 5.29, "below_conduction_band_eV": 2.52}, {"charges": "-1/-2", "above_valence_band_eV": 6.71, "below_conduction_band_eV": 1.1}, {"charges": "-2/-3", "above_valence_band_eV": 7.59, "below_conduction_band_eV": 0.22}]}, "ground_state": {"method": "r²SCAN", "program": "our DFT code", "energy_above_hull_meV_per_atom": 9, "magnetic_order": "none"}, "notes_on_the_results": {"notes": ["VASP then ran DD-RSH-CAM on seven of the defect's structures and on the perfect cell, with the atoms held. Those are the states that were stable in r²SCAN or might become so, with any other spin that lay lowest in PBEsol but that neither of the two could hold, and the hybrid hasn't tested any other charge. The valence-band top is the perfect cell's highest level, moved by r²SCAN's step from its k-point to the true top, and the gap of 7.8 eV is DD-RSH-CAM's by our DFT code. DD-RSH-CAM's share of exact exchange falls from 100% at short range to 31% at long range, which is the inverse of the crystal's electronic permittivity, and is half way between at 0.3 Å.", "As the Fermi level rises through the gap, the defect's charge goes from +3 to +2, then +1, then 0, then −1, then −2, then −3. (+3/+2) lies 0.21 eV above the valence-band top and 7.60 eV below the conduction-band bottom. (+2/+1) lies 1.36 eV above the valence-band top and 6.45 eV below the conduction-band bottom. (+1/0) lies 3.53 eV above the valence-band top and 4.28 eV below the conduction-band bottom. (0/−1) lies 5.29 eV above the valence-band top and 2.52 eV below the conduction-band bottom. (−1/−2) lies 6.71 eV above the valence-band top and 1.10 eV below the conduction-band bottom. (−2/−3) lies 7.59 eV above the valence-band top and 0.22 eV below the conduction-band bottom.", "Counting from the valence-band top, the study from r²SCAN's energies, in HSE06's gap of 6.0 eV, has (+3/+2) at 0.56 eV; (+2/+1) at 1.57 eV; (+1/0) at 3.27 eV; (0/−1) at 4.41 eV; (−1/−2) at 5.13 eV. That puts (+3/+2) 5.43 eV, (+2/+1) 4.42 eV, (+1/0) 2.73 eV, (0/−1) 1.58 eV and (−1/−2) 0.87 eV below HSE06's conduction-band bottom.", "At a charge of +3, it has 4 O at 1.65 Å, where Al had 4 O at 1.77 Å. At a charge of +2, with one unpaired electron and 89% of the atoms' spin on one Cr, it has 4 O at 1.70 Å, where Al had 4 O at 1.77 Å. At a charge of +1, with two unpaired electrons and 99% of the atoms' spin on one Cr, it has 4 O at 1.77 Å, where Al had 4 O at 1.77 Å. At a charge of 0, with three unpaired electrons and 98% of the atoms' spin on one Cr, it has 4 O at 1.86 Å, where Al had 4 O at 1.77 Å. At a charge of −1, with four unpaired electrons and 97% of the atoms' spin on one Cr, it has 4 O at 1.94 to 1.97 Å, where Al had 4 O at 1.77 Å.", "At a charge of +3, DD-RSH-CAM leaves a force of 2.2 eV/Å, net of any in the perfect cell, on an atom, so that state might gain up to some tenths of an eV by relaxing.", "At a charge of +3 at least one starting structure didn't settle, or rearranged the whole cell, and is left out. Where Cr has a partly filled d or f shell, its levels are less sure, since its structures and spins come from semilocal functionals, and a hybrid too can misplace such a shell. That near the valence-band top, and at so high a charge, (+3/+2) may not lie in the gap at all, given the error of the correction for the cell's size. That near the conduction-band bottom, and at so high a charge, (−2/−3) may not lie in the gap at all, given the error of the correction for the cell's size.", "In the study in r²SCAN, the last hole at a charge of +3 is bound hardly more deeply, if at all, than one that traps itself in the perfect crystal, which gains 0.77 eV with its self-interaction avoided. So it may belong or pass to the host, and that charge may not be stable. In our tests on nine oxides of Zn, Cd or main-group metals, DD-RSH-CAM's gap was always wider than the measured one, by 0.7 eV on average. So this gap may be too wide, and levels may lie nearer one edge or both than is given."]}, "run_times": {"this_property": ["Our DFT code, r²SCAN DFPT permittivity and Born charges with their ground state (18 atoms, 36 k-points, further k-points of its own for the field's response): 16 s on 16 vCPUs (AMD EPYC).", "Our DFT code, RPA@r²SCAN dielectric matrix at one q-point with its ground state (18 atoms, 4 k-points, 1,034 empty bands, 150 eV screening cutoff): 51 s on 16 vCPUs (Intel Xeon).", "Our DFT code, DD-RSH-CAM single point (18 atoms, 3×3×3 k-mesh): 36 s on 16 vCPUs (Intel Xeon).", "Our DFT code, DD-RSH-CAM's screened stand-in single point with band energies (18 atoms, 3×3×3 k-mesh, bands at 2 k-points): 70 s on 16 vCPUs (Intel Xeon).", "Our DFT code, r²SCAN single point (18 atoms, 36 k-points): 14 s on 4 vCPUs (Intel Xeon).", "Our DFT code, HSE06 single point with band energies (18 atoms, 3×3×3 k-mesh, bands at 2 k-points): 69 s on 16 vCPUs (Intel Xeon).", "Our DFT code, r²SCAN single point with band energies (18 atoms, 75 k-points, bands at 4 k-points): 16 s on 4 vCPUs (Intel Xeon).", "Our DFT code, r²SCAN DFPT Γ-point phonons, permittivity and Born charges with their ground state (18 atoms, 36 k-points, further k-points of its own for the field's response): 35 s on 16 vCPUs (AMD EPYC).", "pydefect, finite-size charge corrections, 45 runs: 2 to 3 s each on 4 vCPUs, summing to 1.8 min.", "Its runs, timed or not, include those on the perfect crystal, and the semilocal search for the defect's structures."]}}